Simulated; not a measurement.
{"film": "amorphous InGaZnO₄", "defect": "one added H", "method": "Plane-wave PAW DFT in VASP 6.6.1, with the potentials In_d, Ga_d_GW, Zn, O and H, at 450 eV, in a periodic amorphous cell of about 72 metal atoms, made self-consistent at the one k-point (¼, ¼, ¼). Each run begins with a rough one in PBEsol, which in a charged cell gives a BRMIX warning, as it starts from neutral atoms. Every run is a single point at a structure that r²SCAN relaxed in our DFT code, in a cell that a learned potential had quenched. A defect's structure is a minimum from a search about one site. It needn't be the lowest there, nor its charge the stable one. The cell has one defect for about 100 O, and a uniform background cancels any charge. Its O are matched to the perfect film's by the least movement, which also names any vacant site, and a distance from the defect is from the nearest of that site and its H. r²SCAN and LAK are meta-GGAs, and HSE06 is a screened hybrid. A hyperfine coupling, as ESR or ENDOR sees it, is between the cell's one unpaired electron and a nucleus, with the atoms at rest, scalar relativity and no spin–orbit coupling. It has an isotropic (Fermi contact) part and a dipolar one, and its principal values include both. The core's polarisation is included for O, and left out for the metals. The nuclear g-factors are 5.586 for ¹H, −0.758 for ¹⁷O, 1.231 for ¹¹⁵In, 1.344 for ⁶⁹Ga and 0.350 for ⁶⁷Zn, from PySCF's table. An atom's spin is that within its own sphere, so the atoms' spins add up to less than one, and H's small sphere holds only about 37% of a neutral H atom's. The spread is the share of the atoms over which the spin lies, by the participation ratio of their spins' sizes. The pattern's standard deviation is that in field of all the ESR lines together, resolved splittings included, from the couplings of all the cell's In, Ga and H, taken as those isotopes, over all directions, at a g of 2 and in a much greater field. It isn't one line's width, and where one nucleus gives most of it, ESR may see separate lines. In, Ga and Zn count as bonded to O within 2.65, 2.35 and 2.5 Å, and to H within 2.45, 2.2 and 2.25, and H to O within 1.3.", "film's_making": "The film is modelled by 8 cubic, periodic and stoichiometric cells of 168 atoms, with no surface and no hydrogen of their own. A learned potential cooled each from a melt, at 10 K/ps from 1,900 to 700 K, at no pressure. r²SCAN relaxed the cells to zero pressure, though a cube keeps a shear stress of about 1 GPa, and aged them: it put a vacancy (neutral, and +2) or a proton at each O, or a hydride beside each metal atom, relaxed, undid that and relaxed again, and kept any form that was over 0.04 eV lower with no O–O or metal–metal bond. A wider search can still find lower ones. A sputtered or ALD film isn't made so, and its structure may differ.", "known_errors": "Such a form is almost never the stable one, and many sites have none. Of about 2,100, 99% lay over the mean of the two neighbouring charges in HSE06, and a neutral H atom by 1.7 to 3.2 eV. In eight small radicals in r²SCAN, each element's largest principal values were on average within 3% of those of PySCF with all electrons. In another, whose spin lies in a p orbital of O, r²SCAN's isotropic part there was 50% too large, and HSE06's 4%. At a Zn with spin in its d shell, the core's term that is left out can exceed the isotropic coupling. In six defects' cells in r²SCAN, four k-points moved the largest isotropic coupling by at most 3%, though in three the gap closed, so a larger cell, which wasn't tried, might not hold the electron so. LAK's and HSE06's values are at r²SCAN's structure, and would differ at their own. No second code has repeated a film.", "lab_check": "Against the largest principal values at ten nuclei, of interstitial Zn in ZnSe, H in CaF₂, muonium in MgO and the radicals ZnH, GaO and InO, HSE06's median miss was 5%, with eight within 30%, which passes our bars of 15% and three quarters. r²SCAN's was 5%, and LAK's 6%. But the only Ga and In among them, in GaO and InO, were 46 and 68% too small in HSE06, 30 and 44% in r²SCAN, and 10 and 12% in LAK. We found no measured coupling of a vacancy, or in a film.", "series": "Hyperfine couplings: added H atoms in amorphous InGaZnO₄", "cell": {"name": "cell 8, site 155", "atoms_with_no_defect": "In24 Ga24 Zn24 O96", "side_Å": 12.92, "film's_density_g/cm³": 5.84}, "charge": "0", "hydrogen_is": "H on metal", "about_this_form": ["This form is a minimum in r²SCAN, but not in HSE06. Relaxing it in HSE06 in our DFT code led to another structure, with a move of 1.0 Å and a formation energy about 1.7 eV lower, whose highest electron lies in the conduction band. All values here, HSE06's included, are at r²SCAN's structure."], "electrons": "one fewer than O²⁻, OH⁻, H⁻ and H₂ need, as with a neutral H atom or a hole on O", "energy_over_the_mean_of_the_two_neighbouring_charges'_forms_(at_−1,_the_one_that_was_searched_as_H⁻_on_metal)_in_HSE06_in_dft,_which_is_positive_if_this_form_is_never_the_stable_one_eV": 2.41, "spin's_spread": {"r²SCAN": 0.042, "LAK": 0.042, "HSE06": 0.035}, "atom_with_the_most_spin_in_its_sphere": {"r²SCAN": "H 168", "LAK": "H 168", "HSE06": "H 168"}, "nuclei,_which_are_any_H_and_the_atoms_with_the_most_spin_or_contact_density": [{"nucleus": "¹H of atom 168", "neighbours_(and_how_many_O_each_metal_has)": "Zn at 1.72 Å (4 O), In at 2.13 Å (6 O); nearest O at 2.17 and 2.52 Å", "spin_in_s,_p_and_d": {"r²SCAN": "0.197 0.001 0.000", "LAK": "0.195 0.000 0.000", "HSE06": "0.225 0.000 0.000"}, "isotropic_coupling_MHz": {"HSE06": 855}, "principal_values_MHz": {"HSE06": [854, 854, 857]}}, {"nucleus": "¹⁷O of atom 155", "neighbours_(and_how_many_O_each_metal_has)": "Zn at 2.09 Å (4 O), In at 2.10 Å (4 O), In at 2.29 Å (6 O), In at 2.34 Å (6 O); H at 2.17 Å", "from_the_defect_Å": 2.17, "in_the_perfect_film": "In at 2.06 Å (4 O), Zn at 2.16 Å (5 O), In at 2.21 Å (6 O), In at 2.24 Å (6 O)", "moved_from_there_Å": 0.1, "spin_in_s,_p_and_d": {"r²SCAN": "0.007 0.167 0.000", "LAK": "0.008 0.178 0.000", "HSE06": "0.008 0.180 0.000"}, "isotropic_coupling_MHz": {"HSE06": -54}, "principal_values_MHz": {"HSE06": [-20, -21, -122]}}, {"nucleus": "¹⁷O of atom 104", "neighbours_(and_how_many_O_each_metal_has)": "Zn at 1.92 Å (5 O), Zn at 2.00 Å (4 O), In at 2.09 Å (6 O), In at 2.51 Å (6 O)", "from_the_defect_Å": 2.52, "in_the_perfect_film": "Zn at 1.87 Å (4 O), In at 2.07 Å (6 O), Zn at 2.17 Å (5 O), In at 2.30 Å (6 O)", "moved_from_there_Å": 0.24, "spin_in_s,_p_and_d": {"r²SCAN": "0.004 0.089 0.000", "LAK": "0.004 0.093 0.000", "HSE06": "0.005 0.094 0.000"}, "isotropic_coupling_MHz": {"HSE06": -31.7}, "principal_values_MHz": {"HSE06": [-13.5, -13.6, -68.1]}}, {"nucleus": "⁶⁷Zn of atom 65", "neighbours": "O at 1.94, 2.00, 2.03 and 2.09 Å; H at 1.72 Å; nearest metal Zn at 2.85 Å", "from_the_defect_Å": 1.72, "in_the_perfect_film": "O at 1.97, 2.04, 2.06, 2.16 and 2.17 Å; nearest metal Zn at 2.86 Å", "moved_from_there_Å": 0.16, "spin_in_s,_p_and_d": {"r²SCAN": "-0.007 -0.003 0.074", "LAK": "-0.008 -0.005 0.080", "HSE06": "-0.007 -0.001 0.063"}, "isotropic_coupling_MHz": {"HSE06": -33.9}, "principal_values_MHz": {"HSE06": [-20.4, -33.5, -47.8]}}, {"nucleus": "¹¹⁵In of atom 23", "neighbours": "O at 2.02, 2.10, 2.11 and 2.12 Å; nearest metal Ga at 3.15 Å", "from_the_defect_Å": 2.68, "in_the_perfect_film": "O at 2.00, 2.06, 2.13 and 2.22 Å; nearest metal Ga at 3.20 Å", "moved_from_there_Å": 0.21, "spin_in_s,_p_and_d": {"r²SCAN": "-0.003 -0.003 -0.001", "LAK": "-0.004 -0.004 -0.001", "HSE06": "-0.003 -0.004 -0.001"}, "isotropic_coupling_MHz": {"HSE06": -84.4}, "principal_values_MHz": {"HSE06": [-81.7, -83.0, -88.4]}}, {"nucleus": "¹¹⁵In of atom 10", "neighbours": "O at 2.07, 2.14, 2.20, 2.24, 2.40 and 2.51 Å; H at 2.13 Å; nearest metal In at 3.21 Å", "from_the_defect_Å": 2.13, "in_the_perfect_film": "O at 2.13, 2.15, 2.17, 2.22, 2.30 and 2.40 Å; nearest metal Zn at 3.12 Å", "moved_from_there_Å": 0.11, "spin_in_s,_p_and_d": {"r²SCAN": "-0.006 0.003 0.010", "LAK": "-0.006 0.003 0.010", "HSE06": "-0.007 0.004 0.011"}, "isotropic_coupling_MHz": {"HSE06": -206}, "principal_values_MHz": {"HSE06": [-180, -218, -222]}}, {"nucleus": "¹¹⁵In of atom 21", "neighbours": "O at 2.11, 2.14, 2.15, 2.15, 2.18 and 2.34 Å; nearest metal Ga at 3.07 Å", "from_the_defect_Å": 4.5, "in_the_perfect_film": "O at 2.12, 2.15, 2.16, 2.16, 2.20 and 2.21 Å; nearest metal Ga at 3.04 Å", "moved_from_there_Å": 0.04, "spin_in_s,_p_and_d": {"r²SCAN": "-0.002 0.002 0.005", "LAK": "-0.002 0.002 0.005", "HSE06": "-0.002 0.002 0.004"}, "isotropic_coupling_MHz": {"HSE06": -51.1}, "principal_values_MHz": {"HSE06": [-41.0, -56.0, -56.2]}}], "ESR_pattern's_standard_deviation_mT": {"whole": {"r²SCAN": 25.8, "LAK": 24.4, "HSE06": 28.6}, "without_the_nucleus_that_adds_most": {"r²SCAN": 17.9, "LAK": 18.4, "HSE06": 19.1}}, "run_times": ["r²SCAN single point with spin, and hyperfine couplings, in VASP (169 atoms): 2,400 s on 16 vCPUs (AMD EPYC).", "LAK single point with spin, and hyperfine couplings, in VASP (169 atoms): 2,213 s on 16 vCPUs (AMD EPYC).", "HSE06 single point with spin, and hyperfine couplings, in VASP (169 atoms): 3,959 s on 32 vCPUs (AMD EPYC)."]}